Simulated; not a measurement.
{"formula": "Ca3Co2Ga9", "space_group": "Immm", "property": "relaxed structure and formation energy", "method": {"name": "r²SCAN", "program": "dft", "known_error": "On magnetic metals in our tests, it missed measured formation enthalpies by 0.08 eV per atom and volumes by 2% on average. Its competing phases and elements may have used any of our builds. Put on one zero, their energies agreed within 0.13 meV per atom in nine of ten, but about one magnetic run in fifty ended in another state."}, "notes": ["The hull is built from a list of measured and predicted phases of these elements, in the same method. Most of those were relaxed by a learned potential and then loosely by DFT, which in a few left the potential's cell as it was.", "In our tests the cohesive energies of 22 transition metals missed by 0.4 eV per atom on average, and a compound carries its elements' errors in proportion.", "The states at the Fermi level are averaged over about 0.1 eV.", "A label such as Ca1 counts that element's sites, in the structure's order.", "The formation energy is relative to fcc Ca, ferromagnetic fcc Co (lower in r²SCAN than its usual form) and α-Ga.", "Our list of phases has no other structure of this formula, so none was compared.", "r²SCAN puts the magnetic metals Cr, Fe and Co too low in energy beside many of their compounds, so one that has been made can seem unstable, most of all where that element is among its competing phases. In our tests, the formation energies of CoSb, Co₂P, Zr₂Co, HfCo₂, FeGe, FeSi and Cr₃Si lay about 0.1 to 0.2 eV per atom above measured ones, but those of Pt's alloys with Cr or Fe (CrPt₃, FePt, FePt₃ and Fe₃Pt) lay about as far below.", "r²SCAN can give a metal moments that are too large, or that the real one lacks, and can choose the wrong order."], "structure": {"cell": {"a": 4.197, "b": 9.551, "c": 12.403}, "sites": [["Ca", "2a", 0, 0, 0], ["Ca", "4i", 0, 0, 0.3029], ["Co", "4h", 0, 0.188, 0.5], ["Ga", "2d", 0.5, 0, 0.5], ["Ga", "8l", 0, 0.2839, 0.1299], ["Ga", "8l", 0, 0.36, 0.345]], "relaxed_in": "r²SCAN", "before_relaxation": {"source": "a calculated one from the Alexandria database", "space_group": "Immm", "cell": {"a": 4.2, "b": 9.784, "c": 12.42}, "sites": [["Ca", "2a", 0, 0, 0], ["Ca", "4i", 0, 0, 0.3108], ["Co", "4h", 0, 0.21, 0.5], ["Ga", "2d", 0.5, 0, 0.5], ["Ga", "8l", 0, 0.284, 0.1214], ["Ga", "8l", 0, 0.3589, 0.3382]]}}, "values": {"formation_energy_eV_per_atom": -0.391, "energy_above_hull_meV_per_atom": 66, "cohesive_energy_eV_per_atom": 3.34, "band_gap_eV": 0.0, "states_at_fermi_level_per_eV_per_atom": 0.34, "unenhanced_sommerfeld_coefficient_mJ_per_K2_per_mol_of_atoms": 0.79, "density_g_per_cm3": 5.78, "volume_Å3_per_atom": 17.76, "magnetic_order": "antiferromagnetic", "kind_of_order_is_decided_in_this_method": true, "net_moment_μB_per_formula_unit": 0.0, "dimensions_of_bonding": 3, "is_polar": false, "nearest_neighbours_Å": {"Co–Ga": 2.53, "Ga–Ga": 2.53, "Ca–Co": 3.03, "Ca–Ga": 3.06}, "neighbours": {"Ca1": "12 Ga (8 at 3.14 and 4 at 3.15 Å), 4 Co at 3.64 Å and 2 Ca at 3.76 Å", "Ca2": "2 Co at 3.03 Å, 14 Ga at 3.06 to 3.48 Å and 1 Ca at 3.76 Å", "Co": "8 Ga (2 at 2.53, 4 at 2.66 and 2 at 2.76 Å) and 2 Ca at 3.03 Å", "Ga1": "4 Ga at 2.62 Å, 4 Co at 2.76 Å and 4 Ca at 3.22 Å", "Ga2": "4 Ga (2 at 2.53, 1 at 2.62 and 1 at 2.77 Å), 2 Co at 2.66 Å and 4 Ca (2 at 3.06, 1 at 3.15 and 1 at 3.46 Å) [1 more Ga at 3.22 Å]", "Ga3": "4 Ga (2 at 2.53, 1 at 2.67 and 1 at 2.77 Å), 1 Co at 2.53 Å and 5 Ca (2 at 3.09, 2 at 3.14 and 1 at 3.48 Å)"}, "shortest_distances_of_other_pairs_Å": {"Co–Co": 3.59}, "lowest_mixture_of_other_formulas": [{"formula": "CaGa2", "space_group": "P6_3/mmc", "share_of_atoms": 0.643, "formation_energy_eV_per_atom": -0.601, "structure_is_from": "the Materials Project"}, {"formula": "CoGa2", "space_group": "P4/mmm", "share_of_atoms": 0.214, "formation_energy_eV_per_atom": -0.204, "structure_is_by_analogy": true}, {"formula": "CoGa", "space_group": "Pm-3m", "share_of_atoms": 0.143, "formation_energy_eV_per_atom": -0.189, "structure_is_from": "the Materials Project"}], "energy_above_that_mixture_meV_per_atom": 66}, "notes_on_the_results": {"notes": ["DFT reaches this structure both by itself and after a learned potential has taken the relaxation's first steps. No distortion of lower symmetry was looked for, except any that an order of spins or orbitals brings, so the crystal may be unstable against one."]}, "run_times": {"relaxation_and_ground_state": ["The learned potential PET-OMat, first guess at the structure, which DFT may not use (14 atoms): 11 s on 4 vCPUs (Intel Xeon).", "r²SCAN single point, 5 runs (14 atoms): from 17 s (135 k-points, light settings) to 42 s (135 k-points, spin-polarised, light settings) on 4 vCPUs (Intel Xeon), summing to 2.5 min.", "r²SCAN single point, 14 runs (spin-polarised): from 15 s (28 atoms, 72 k-points, light settings) to 1.7 min (28 atoms, 90 k-points, light settings) on 16 vCPUs, summing to 8.1 min.", "r²SCAN relaxation, 5 runs (spin-polarised): from 23 s (14 atoms, 160 k-points, 6 steps) to 2.5 min (28 atoms, 200 k-points, 4 steps) on 16 vCPUs, summing to 5.5 min.", "r²SCAN single point with band energies (28 atoms, 200 k-points, bands at 117 k-points, spin-polarised): 2.0 min on 16 vCPUs (AMD EPYC).", "Together these used 4.3 vCPU-hours."]}}